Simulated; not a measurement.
{"formula": "Nb3Se5Cl7", "space_group": "P2_1/m", "property": "relaxed structure and ground state", "method": {"name": "B3LYP", "program": "dft", "in_general": "The crystal is relaxed with density functional theory in a plane-wave PAW code, using B3LYP, a hybrid functional that was fitted to molecules, with a fifth of exact exchange, with spin. DFT starts from a learned potential's guess (PET-MAD or PET-OMat) where that lies near the starting structure, and from the starting structure too where the guess goes far. A few collinear magnetic orders are tried wherever a moment survives, and the relaxation keeps the starting symmetry unless such an order lowers it. All this is at 0 K, for perfectly ordered crystals, without zero-point energy, spin–orbit coupling, a Hubbard U or long-range dispersion forces. Here r²SCAN relaxes each crystal first and searches its magnetic orders. B3LYP then relaxes it again on a coarser k-mesh, and its energy is corrected to the usual mesh by the change that r²SCAN shows between the two. In HSE06, where we tested it, that leaves an error of about 2 meV per atom in an insulator, and up to 20 in a metal. Where both functionals give a crystal no moments and a gap of over 0.15 eV, and r²SCAN shows that the coarser mesh displaces its structure, that is corrected in the same way."}, "caution": "Some of these results are doubtful; see the notes after them.", "values": {"volume_Å3_per_atom": 59.68, "density_g_per_cm3": 1.71, "formation_energy_eV_per_atom": -1.165, "band_gap_eV": 2.76, "least_direct_gap_eV": 2.77, "magnetic_order": "none"}, "structure": {"cell": {"a": 12.745, "b": 12.789, "c": 11.066, "beta": 83.04}, "sites": [["Nb", "2e", 0.2911, 0.25, -0.152], ["Nb", "4f", 0.4678, 0.1086, 0.5282], ["Se", "2e", 0.1156, 0.25, 0.9119], ["Se", "4f", 0.3493, 0.5273, 0.4277], ["Se", "4f", 0.5031, -0.0311, 0.6946], ["Cl", "2e", 0.3574, 0.25, 0.4338], ["Cl", "2e", 0.5, 0.25, 0.6948], ["Cl", "2e", 0.6002, 0.25, 0.4247], ["Cl", "4f", 0.2858, 0.3843, 0.677], ["Cl", "4f", 0.3585, 0.1172, -0.04]], "relaxed_in": "B3LYP", "starting_structure": "a measured one from the Crystallography Open Database", "before_relaxation": {"space_group": "P2_1/m", "cell": {"a": 7.599, "b": 12.675, "c": 8.051, "beta": 106.27}, "sites": [["Nb", "2e", 0.0939, 0.25, 0.0223], ["Nb", "4f", 0.4767, 0.11, 0.4392], ["Se", "2e", 0.0697, 0.25, 0.7369], ["Se", "4f", 0.213, 0.5303, 0.3756], ["Se", "4f", 0.315, 0.0265, 0.657], ["Cl", "2e", 0.2108, 0.25, 0.375], ["Cl", "2e", 0.5545, 0.25, 0.6819], ["Cl", "2e", 0.6762, 0.25, 0.3532], ["Cl", "4f", 0.1094, 0.6164, 0.9596], ["Cl", "4f", 0.354, 0.1182, 0.0983]]}}, "measured": ["The calculation began from the structure of COD 1525157 (Rijnsdorp and Jellinek, Journal of Solid State Chemistry 28, 149, 1979)."], "notes_on_the_results": {"notes": ["Relaxed Nb₃Se₅Cl₇: space group P2_1/m, 30 atoms in the primitive cell, 59.68 Å³ per atom, 1.71 g/cm³", "Neighbours: Nb1 has 1 Se at 2.26 Å and 5 Cl (2 at 2.33, 2 at 2.56 and 1 at 2.98 Å) [NbSeCl₅ octahedron, uneven bonds, angles 71 to 104°]. Nb2 has 4 Cl at 2.59 to 2.68 Å, 4 Se (3 at 2.64 and 1 at 2.65 Å) and 1 Nb at 2.94 Å. Se1 has 1 Nb at 2.26 Å. Se2 and Se3 have 1 Se at 2.30 Å and 2 Nb at 2.64 to 2.65 Å. Cl1 and Cl3 have 2 Nb at 2.59 to 2.64 Å (87 to 89° apart). Cl2 has 3 Nb (2 at 2.65 and 1 at 2.98 Å, the nearest two 86° apart). Cl4 has 2 Nb at 2.56 and 2.68 Å (112° apart). Cl5 has 1 Nb at 2.33 Å.", "The strongest bonds, judged by their lengths, form chains, and the shortest contact between those is Se–Cl at 4.53 Å.", "Formation energy: −1.165 eV per atom, from bcc Nb (space group Im-3m), trigonal Se (space group P3_121) and Cl₂ molecules.", "Magnetism: no moments.", "r²SCAN had relaxed the crystal to 27.01 Å³ per atom.", "Band gap (B3LYP): 2.76 eV, indirect, from the zone-boundary point k = (0.5, 0, 0.5) to the zone-boundary point k = (0.5, 0, 0). At their nearest, the two edges' k-points lie 0.29 Å⁻¹ apart. The least direct gap is 2.77 eV, at the zone-boundary point k = (0.5, 0, 0). On this structure r²SCAN's gap is 1.61 eV, and direct, at Γ. Here k is in the reciprocal axes of the conventional cell."], "on_the_method": {"caveats": ["Its layers, chains or molecules are all but unbound in this functional, so its volume probably depends on where the relaxation stopped."]}}, "run_times": {"this_calculation": ["r²SCAN single point, 2 runs (30 atoms): 11 s (12 k-points, spin-polarised) and 20 s (32 k-points) on 16 vCPUs (AMD EPYC).", "r²SCAN single point (30 atoms, 4 k-points): 21 s on 4 vCPUs (AMD EPYC).", "r²SCAN relaxation, 2 runs (30 atoms): 45 s (48 k-points, 2 steps) and 1.8 min (12 k-points, 10 steps) on 16 vCPUs (Intel Xeon).", "B3LYP relaxation, 2 runs (30 atoms): 2.0 min (4 k-points, 2 steps) and 21 min (8 k-points, 26 steps) on 32 vCPUs (Intel Xeon).", "r²SCAN single point with band energies, 2 runs (30 atoms, 8 k-points): 30 s (bands at 26 k-points) and 36 s (bands at 47 k-points) on 16 vCPUs (AMD EPYC).", "B3LYP single point with band energies (30 atoms, 4 k-points, bands at 2 k-points): 52 s on 32 vCPUs (AMD EPYC).", "Together these used 14 vCPU-hours."]}}